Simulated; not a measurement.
{"formula": "UO2(HSO4)2", "space_group": "P2_1/c", "property": "refractive index and optical absorption", "method": {"name": "r²SCAN by independent particles, moved to HSE06's gap, without excitons, local fields, phonons or spin–orbit coupling", "program": "dft", "known_error": "In our tests on 54 crystals with direct gaps over 1.2 eV, it missed the refractive index measured below the gap by 3% on average, while Abbe numbers were about a quarter too high, and absorption near the edge was often only half the measured."}, "notes": ["With an empty 5f shell, the real absorption can begin far under HSE06's gap. UO₃'s begins about 1 eV under it (Wei et al., Chem. Sci. 16, 6744, 2025), and uranyl salts absorb from 2.5 eV (Skrodzki et al., Sci. Rep. 8, 11629, 2018), though our HSE06 gives UO₂F₂ a gap of 5.0 eV. If p, d or f levels of uranium form a band edge, spin–orbit coupling mixes them, which can brighten a weak or forbidden transition, though not one that parity forbids. r²SCAN misplaces the f levels of uranium, so the transitions from or to them are unreliable.", "The onsets share the error of HSE06's gap.", "Coordinates of k are in the reciprocal axes of the conventional cell.", "The remaining notes are on the crystal's structure and ground state.", "Where empty 5f levels set the gap, that in r²SCAN can be far narrower than a hybrid functional's, and we haven't tested it against measurement.", "With spin–orbit coupling a gap in r²SCAN is usually too narrow, so it needn't be nearer the real one than the gap without."], "caution": "Some of these results are doubtful; see the notes after them.", "values": {"refractive_index_at_long_wavelengths": 1.62, "electronic_permittivity": 2.61, "refractive_index_at_589_nm": 1.63, "refractive_index_at_589_nm_by_polarisation": {"nearly perpendicular to the ab plane": 1.6, "along b": 1.64, "at 3° from a": 1.66}, "birefringence_at_long_wavelengths": 0.058, "birefringence_at_589_nm": 0.056, "abbe_number": 48, "onset_of_direct_absorption_at_1_per_μm_eV": 4.87, "onset_above_band_gap_eV": 0.03, "onset_of_direct_absorption_at_10_per_μm_eV": 5.17, "direct_absorption_at_589_nm_per_μm": 0, "efficiency_of_an_ideal_solar_cell_0.5_μm_thick_by_direct_absorption_percent": 0.0}, "structure": {"cell": {"a": 7.944, "b": 8.185, "c": 13.395, "beta": 110.38}, "sites": [["U", "4e", 0.1822, 0.2205, 0.4175], ["H", "4e", 0.2414, 0.6983, 0.38], ["H", "4e", 0.4766, 0.5637, 0.2713], ["S", "4e", 0.0251, 0.1242, 0.133], ["S", "4e", 0.4644, 0.6013, 0.8394], ["O", "4e", -0.0071, 0.0456, 0.8385], ["O", "4e", 0.004, 0.5924, 0.1035], ["O", "4e", 0.1165, 0.222, 0.2276], ["O", "4e", 0.114, 0.1373, 0.0551], ["O", "4e", 0.1636, 0.6963, 0.4245], ["O", "4e", 0.3501, 0.0036, 0.3769], ["O", "4e", 0.3494, 0.0946, 0.5876], ["O", "4e", 0.367, 0.15, 0.937], ["O", "4e", 0.3908, 0.7337, 0.3178], ["O", "4e", 0.46, 0.5404, 0.7293]], "relaxed_in": "r²SCAN", "starting_structure": "a calculated one from the Materials Project"}, "ground_state": {"method": "r²SCAN", "program": "dft", "energy_above_hull_meV_per_atom": 0, "magnetic_order": "none"}, "notes_on_the_results": {"notes": ["Every transition is moved up by 1.96 eV, which makes the least direct gap 4.86 eV, as in HSE06. That is also its band gap, to within 0.02 eV.", "The transition across r²SCAN's least direct gap, at a point near k = (0.17, 0.04, −0.11), is weak: its Kane energy 2|p|²/m is 0.03 eV, as a mean over polarisations. Several states lie at each end, and the Kane energy is summed over those at one end. No transition at that point up to 3.0 eV higher has a mean Kane energy of 1 eV.", "The polarisations' onsets lie close together: their spread, from where one reaches 1 per μm to where all do, is 0.02 eV.", "Up to 12 eV, the mean ε₂, smoothed by 0.1 eV, has peaks of 1.5 at 5.4 eV, 0.43 at 6.9 eV, 0.41 at 7.8 eV and 1.9 at 9.2 eV.", "Spin–orbit coupling, which is left out, narrows the least direct gap by 0.36 eV, and may move the onsets by as much.", "A uranyl group also absorbs light from about 2.5 eV (Skrodzki et al., 2018, Sci. Rep. 8, 11629), by an excitation within the group, which a band gap leaves out.", "The remaining notes are on the crystal's structure and ground state.", "The ground state's band edges weren't searched for again with spin–orbit coupling, so its gap with that may be too wide."]}, "run_times": {"this_property": ["HSE06 single point with band energies (60 atoms, 12 k-points, bands at 8 k-points): 8.0 min on 32 vCPUs (AMD EPYC).", "r²SCAN single point with independent-particle optics (60 atoms, 24 k-points, 12-point k-mesh for the optics, 400 bands, k·p interpolation between the k-points): 71 s on 16 vCPUs (AMD EPYC).", "r²SCAN single point with independent-particle optics (60 atoms, 24 k-points, 1 k-point for the optics, 141 empty bands): 56 s on 16 vCPUs (AMD EPYC).", "Together these used 4.8 vCPU-hours."]}}